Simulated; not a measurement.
{"formula": "CdMn2(P2O7)2", "space_group": "P-1", "property": "magnetic ordering temperature, exchange couplings and magnons", "method": {"name": "r²SCAN+U (U = 1.7 eV on Mn) fit to collinear orders' energies, with a classical Monte Carlo", "program": "The DFT code and UppASD 6.0.2", "known_error": "On oxides and fluorides with a U it was mostly too low, and came within a quarter of the measured ordering temperature for 7 of 9 in our first test but only 1 of 11 in a second, where it gave 0.1 to 2 times the measured one, and it was far too high for a ferromagnetic iodide."}, "notes": ["The couplings are from the energies of collinear orders, with the relaxed crystal held. 14 runs were made, in cells of up to 42 atoms. The k-meshes have 20 to 48 points.", "The magnons are from linear spin-wave theory without anisotropy.", "The Curie–Weiss temperature is much rougher than an ordering temperature, and can have the wrong sign where couplings compete.", "A coupling's neighbours are the number of such pairs that an atom of its first site has, on average.", "With the same couplings, quantum spins S would have mean-field and Curie–Weiss temperatures (S + 1)/S times as large as these classical ones.", "With a U the couplings and magnons may still be too strong. Classical spins order too low, which can hide that in the temperature.", "An element's sites are numbered as they come in the structure.", "The remaining notes are on the crystal's structure and ground state.", "In our tests on oxides, the gap in r²SCAN with a U missed measured ones by 0.5 eV on average, and was about as often too wide as too narrow.", "r²SCAN+U can choose the wrong magnetic order, or give one to a crystal that really has none."], "values": {"neel_temperature_K": 12, "mean_field_temperature_K": 16, "curie_weiss_temperature_K": 3.1, "model_keeps_the_order": true, "magnon_bandwidth_meV": 3.0, "fastest_magnon_speed_km_per_s": 0.77, "slowest_magnon_speed_km_per_s": 0.41, "mean_spins_with_what_they_induce_μB": {"Mn1": 4.0, "Mn2": 4.0}, "chief_couplings": [{"pair": "Mn1–Mn1", "distance_Å": 4.76, "neighbours": 2, "spins": "parallel", "J_meV": 0.1}, {"pair": "Mn2–Mn2", "distance_Å": 4.76, "neighbours": 2, "spins": "parallel", "J_meV": 0.61}, {"pair": "Mn1–Mn2", "distance_Å": 5.24, "neighbours": 2, "spins": "parallel", "J_meV": 0.23}, {"pair": "Mn1–Mn2", "distance_Å": 5.36, "neighbours": 2, "spins": "opposed", "J_meV": -0.28}, {"pair": "Mn1–Mn2", "distance_Å": 5.99, "neighbours": 2, "spins": "parallel", "J_meV": 0.6}, {"pair": "Mn1–Mn2", "distance_Å": 6.52, "neighbours": 2, "spins": "opposed", "J_meV": -0.51}]}, "structure": {"cell": {"a": 4.757, "b": 7.078, "c": 7.863, "alpha": 85.93, "beta": 85.97, "gamma": 70.81}, "sites": [["Cd", "1a", 0, 0, 0], ["Mn", "1b", 0, 0, 0.5], ["Mn", "1e", 0.5, 0.5, 0], ["P", "2i", 0.0336, 0.3818, 0.2434], ["P", "2i", 0.4027, 0.2044, 0.7247], ["O", "2i", 0.0875, 0.2125, 0.375], ["O", "2i", 0.1, 0.6617, 0.9166], ["O", "2i", 0.2027, 0.0737, 0.7414], ["O", "2i", 0.1989, 0.4298, 0.6747], ["O", "2i", 0.3224, 0.427, 0.2017], ["O", "2i", 0.3778, 0.832, 0.4278], ["O", "2i", 0.4612, 0.7908, 0.1057]], "relaxed_in": "r²SCAN+U (U = 1.7 eV on Mn)", "starting_structure": "a guess, made by putting other elements into another crystal's structure, and relaxing or resizing it with learned potentials"}, "ground_state": {"method": "r²SCAN+U", "program": "dft", "energy_above_hull_meV_per_atom": 0, "magnetic_order": "antiferromagnetic"}, "notes_on_the_results": {"notes": ["They are fitted to E = −Σ J e·e over pairs of unit vectors, so a positive J favours parallel spins. There are 7 couplings, out to 7.1 Å, which take in those of longer bonds. Of the couplings, 1 is too small to tell from none, and taken as none. The fit has no separate term for one bond within that reach, at 7.08 Å, so its coupling is either missing or taken in by others. The fit misses the energies by 0.02 meV per spin, where those energies span 3.3 meV per spin.", "All of one atom's couplings add up to: Mn1 +3.47, Mn2 +4.50 meV. In such a sum each counts as positive where it favours this order. In the model, parallel spins lie 1.6 meV per spin above this order, with the structure held.", "In the model this order is stable against every small turn, so no spiral, canting or other order lies lower."]}, "run_times": {"this_property": ["r²SCAN+U single point, 14 runs (spin-polarised): from 6 s (21 atoms, 48 k-points) to 36 s (42 atoms, 20 k-points) on 16 vCPUs, summing to 4.2 min.", "UppASD, classical Heisenberg Monte Carlo temperature scan with the model's ground state and spin waves (4 spins and 20 couplings per cell, supercells of some thousands of spins): 14 s on 16 vCPUs (Intel Xeon).", "Together these used 71 vCPU-minutes."]}}